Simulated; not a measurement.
{"formula": "LiPdGaO4", "space_group": "Imma", "property": "band gap under pressure", "method": {"name": "r²SCAN, from cells of slightly less and more volume with the shape and atoms relaxed, at 0 K", "program": "dft", "known_error": "In our tests of r²SCAN on nine mostly stiff crystals without moments, the gap's dE/d ln V was on average 1.0 eV from the measured one and its dE/dP 7 meV per GPa, though a soft crystal's error per GPa can be many times that."}, "notes": ["The remaining notes are on the crystal's structure and ground state.", "In our tests on compounds of Rh, Ir, Pd, Pt or Au with oxygen or a halogen, the gap in r²SCAN was typically 30 to 50% narrower than HSE06's, which may itself be too wide."], "caution": "Some of these results are doubtful; see the notes after them.", "structure": {"cell": {"a": 5.843, "b": 5.982, "c": 8.436}, "sites": [["Li", "4e", 0, 0.25, 0.6392], ["Pd", "4a", 0, 0, 0], ["Ga", "4c", 0.25, 0.25, 0.25], ["O", "8h", 0, 0.0272, 0.2376], ["O", "8i", 0.2284, 0.25, 0.0118]], "relaxed_in": "r²SCAN", "starting_structure": "a guess, made by putting other elements into another crystal's structure, and relaxing or resizing it with learned potentials"}, "values": {"gap_slope_with_pressure_meV_per_GPa": 7.7, "gap_slope_with_log_volume_eV": -1.03, "least_direct_gap_slope_with_log_volume_eV": -0.47, "hydrostatic_bulk_modulus_GPa": 133}, "ground_state": {"method": "r²SCAN", "program": "dft", "energy_above_hull_meV_per_atom": 0, "band_gap_eV": 1.62, "magnetic_order": "none"}, "notes_on_the_results": {"notes": ["With 2% less and more volume (steps of 0.02 in ln V), and the shape and atoms relaxed, the pressure changes by +2.78 and −2.55 GPa, which is a bulk modulus of 133 GPa. Each 1% of volume changes a by 0.36%, b by 0.31% and c by 0.33%.", "The r²SCAN gap changes by +21 meV when squeezed and by −20 meV when stretched, so dE/d ln V is −1.03 eV and dE/dP is 7.7 meV per GPa.", "The least direct gap changes by +9 meV when squeezed and by −10 meV when stretched, so its dE/d ln V is −0.47 eV and its dE/dP is 3.6 meV per GPa.", "A slope of under 1 eV in the volume is within the method's error, so even its sign is unsure."]}, "run_times": {"this_property": ["r²SCAN relaxation in a fixed cell, 6 runs (14 atoms, 300 k-points): from 7 s (2 steps) to 21 s (4 steps) on 16 vCPUs, summing to 73 s.", "r²SCAN single point with band energies, 3 runs (14 atoms, 4×4×4 k-mesh, bands at 55 k-points): 10 to 25 s each on 4 vCPUs (Intel Xeon), summing to 53 s.", "Together these used 23 vCPU-minutes."]}}